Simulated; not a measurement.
{"formula": "Mo3CoB3", "space_group": "Cmcm", "property": "surface energy and work function", "of": {"face": "(1 0 0)", "termination": "Mo3CoB3, with Mo3CoB3 at 1.58 Å beneath it as cut"}, "method": {"name": "r²SCAN on a slab", "program": "dft", "known_error": "In our r²SCAN tests, work functions were 0.2 eV too low on average and up to 0.7 (37 faces of 16 crystals), and five elements' mean surface energies within 21% of measurement; compounds' are untested."}, "notes": ["The slab has no spin, so any moment that Co would take up at the face is left out.", "The surface stress is rough: in our test on one face of a metal, it went from 0.8 to 1.9 N/m with the mesh and the thickness.", "The cut breaks 31.0 Mo–B (2.30 to 2.34 Å), 26.5 Mo–Mo (2.84 to 3.15 Å), 8.8 Co–B (2.05 Å) and 8.8 Mo–Co (2.64 Å) bonds per nm², for the two new faces together.", "The slab is bare and stoichiometric. A learned potential (PET-OMat) chose its cut and starting positions, from which r²SCAN relaxed it. A reconstruction may have been missed, and no other thickness was tried."], "structure": {"cell": {"a": 3.152, "b": 8.424, "c": 10.732}, "sites": [["Mo", "4c", 0, 0.0006, 0.25], ["Mo", "8f", 0, 0.2879, 0.107], ["Co", "4a", 0, 0, 0], ["B", "4c", 0, 0.7063, 0.25], ["B", "8f", 0, 0.4147, 0.6027]], "relaxed_in": "r²SCAN", "starting_structure": "a calculated one from the Materials Project", "slab": {"atoms": 98, "thickness_A": 11.0, "surface_cell": {"a": 8.42, "b": 10.73, "gamma": 90.0}}}, "values": {"surface_energy_J_per_m2": 4.05, "work_function_eV": 4.35, "tensile_surface_stress_averaged_over_directions_N_per_m": 2.9, "outer_atoms_move_out_from_slab_middle_A": {"Co": -0.07, "Mo": -0.11, "B": -0.1}}, "ground_state": {"method": "r²SCAN", "program": "dft", "energy_above_hull_meV_per_atom": 0, "magnetic_order": "none"}, "run_times": {"this_property": ["The learned potential PET-OMat, first guess at the structure, which DFT may not use (14 atoms): 11 s on 4 vCPUs (Intel Xeon).", "The learned potential PET-OMat, screening and relaxations of candidate slabs, 4 runs: from 27 s (at most 112 atoms, 1 face) to 3.5 min (at most 112 atoms, 13 faces) on 16 vCPUs, summing to 5.3 min.", "r²SCAN relaxation in a fixed cell, 4 runs (cell with vacuum): from 26 s (14 atoms, 144 k-points, 5 steps) to 2.8 min (98 atoms, 20 k-points, 7 steps) on 16 vCPUs (AMD EPYC), summing to 5.7 min.", "r²SCAN single point, 8 runs: from 21 s (14 atoms, 1,764 k-points) to 2.9 min (98 atoms, 42 k-points, cell with vacuum) on 16 vCPUs (AMD EPYC), summing to 7.7 min.", "Together these used 5.0 vCPU-hours.", "These runs were for 4 cuts of its faces together."]}}